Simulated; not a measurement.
{"formula": "Ti2Co3Si", "space_group": "P6_3/mmc", "property": "a calculation that gave no result", "of": {"calculation": "harmonic phonons", "settings": {"functional": "r2SCAN", "listed": true, "wide": true}}, "method": {"name": "harmonic phonons, for the crystal as relaxed in r²SCAN", "program": "dft"}, "notes": ["The remaining notes are on the crystal's structure and ground state.", "r²SCAN puts the magnetic metals Cr, Fe and Co too low in energy beside many of their compounds, so one that has been made can seem unstable, most of all where that element is among its competing phases."], "caution": "The crystal's structure or ground state is in some doubt; see the notes after the results.", "structure": {"cell": {"a": 4.785, "c": 7.295}, "sites": [["Ti", "4f", "1/3", "2/3", 0.061], ["Co", "6h", 0.8291, 0.6582, 0.25], ["Si", "2a", 0, 0, 0]], "relaxed_in": "r²SCAN", "starting_structure": "a calculated one from the Open Quantum Materials Database"}, "ground_state": {"method": "r²SCAN", "program": "dft", "energy_above_hull_meV_per_atom": 94, "magnetic_order": "ferromagnetic", "kind_of_order_is_decided_in_this_method": false}, "notes_on_the_results": {"notes": ["It was stopped before it finished.", "The remaining notes are on the crystal's structure and ground state.", "The magnetic order is undecided, since the lowest states are too close to rank with confidence. DFT often gives a metal weak moments that the real one lacks, so this one's may not be real."]}, "run_times": {"this_calculation": ["r²SCAN single point, 23 runs (spin-polarised): from 1.8 min (12 atoms, 864 k-points) to 38 min (24 atoms, 432 k-points) on 16 vCPUs, summing to 7.6 h.", "r²SCAN single point, with its SCF unconverged, 4 runs (36 atoms, 288 k-points, spin-polarised): 2.1 to 2.8 h each on 16 vCPUs (Intel Xeon), summing to 10 h.", "r²SCAN single point, with its SCF unconverged, 6 runs (72 atoms, 144 k-points, spin-polarised): 3.0 to 4.2 h each on 32 vCPUs, summing to 22 h.", "r²SCAN single point, unfinished, 7 runs (72 atoms, 144 k-points, spin-polarised): 5.0 h each on 32 vCPUs (Intel Xeon), summing to 35 h.", "Together these used 2120 vCPU-hours."]}}